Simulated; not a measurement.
{"formula": "CePt2In7", "space_group": "I4/mmm", "property": "relaxed structure and formation energy", "method": {"name": "r²SCAN", "program": "our DFT code", "known_error": "On alloys and other crystals with few anions or none in our tests, it missed measured formation enthalpies by 0.05 eV per atom and volumes by 1.5% on average."}, "notes": ["A learned potential took the relaxation's first steps, and DFT finished it. No distortion of lower symmetry was looked for, except any that an order of spins or orbitals brings, so the crystal may be unstable against one.", "The values with spin–orbit coupling rest on a further run, with no atom moved and the spins started along c. All the others leave it out. In our tests on six compounds, our DFT code and VASP differed by 0.01 eV per atom on average in the coupling's effect on the formation energy.", "The hull is built from a list of measured and predicted phases of these elements, in the same method. Most of those were relaxed by a learned potential and then loosely by DFT, which in a few left the potential's cell as it was.", "In our tests the cohesive energies of 22 transition metals missed by 0.4 eV per atom on average, and a compound carries its elements' errors in proportion.", "The states at the Fermi level are averaged over about 0.1 eV.", "A label such as In1 counts that element's sites, in the structure's order.", "The formation energy is relative to fcc Ce, fcc Pt and tetragonal In.", "The relaxed crystal is itself among the listed phases, one from the Materials Project.", "r²SCAN leaves the 4f electron of trivalent Ce at the Fermi level, which can make an insulator a metal. A partly filled 4f shell has several states in r²SCAN, and a calculation can end in one that is up to 0.1 eV per atom above the lowest.", "r²SCAN can give a metal moments that are too large, or that the real one lacks, and can choose the wrong order.", "The moment on Ce is the spin alone, without the orbital moment, which opposes the spin and is usually larger."], "caution": "Some of these results are doubtful; see the notes after them.", "values": {"formation_energy_eV_per_atom": -0.606, "energy_above_hull_meV_per_atom": 0, "cohesive_energy_eV_per_atom": 3.82, "band_gap_eV": 0.0, "states_at_fermi_level_per_eV_per_atom": 0.36, "unenhanced_sommerfeld_coefficient_mJ_per_K2_per_mol_of_atoms": 0.84, "density_g_per_cm3": 9.47, "volume_Å3_per_atom": 23.39, "magnetic_order": "antiferromagnetic", "kind_of_order_is_decided_in_this_method": true, "net_moment_μB_per_formula_unit": 0.0, "formation_energy_with_spin_orbit_eV_per_atom": -0.596, "band_gap_with_spin_orbit_eV": 0.0, "states_at_fermi_level_with_spin_orbit_per_eV_per_atom": 0.4, "dimensions_of_bonding": 3, "is_polar": false, "nearest_neighbours_Å": {"Pt–In": 2.73, "Ce–In": 3.28}, "neighbours": {"Ce": "12 In (4 at 3.28 and 8 at 3.29 Å)", "Pt": "8 In (4 at 2.73 and 4 at 2.85 Å) [cube]", "In1": "4 Ce at 3.28 Å and 8 In at 3.29 Å [cuboctahedron]", "In2": "4 Pt at 2.85 Å and 6 In (2 at 3.09 and 4 at 3.28 Å)", "In3": "2 Pt at 2.73 Å (116° apart), 7 In (1 at 3.09, 4 at 3.28 and 2 at 3.29 Å) and 2 Ce at 3.29 Å"}, "shortest_distances_of_other_pairs_Å": {"Ce–Pt": 3.77}, "lowest_mixture_of_other_formulas": [{"formula": "CePtIn5", "space_group": "P4/mmm", "share_of_atoms": 0.7, "formation_energy_eV_per_atom": -0.597, "structure_is_from": "OQMD"}, {"formula": "PtIn2", "space_group": "Fm-3m", "share_of_atoms": 0.3, "formation_energy_eV_per_atom": -0.608, "structure_is_from": "the Materials Project"}], "energy_above_that_mixture_meV_per_atom": -6}, "measured": ["The measured magnetic order is antiferromagnetic, with k = (1/2, 1/2, 1/2), at 2 K, by neutron diffraction, on a single crystal (Raba et al., arXiv:1703.10319, 2017).", "The measured ordered moment of its Ce atoms is 0.45 μB, at 2 K, by neutron diffraction, on a single crystal (Raba et al., arXiv:1703.10319, 2017). In Ce the orbital moment opposes the spin and is often the larger, so the measured moment can't be compared with a calculated spin, and any nearness of the two is chance.", "The measured Néel temperature is 5.4 K, from the heat capacity, on a single crystal (Krupko et al., arXiv:1602.06768, 2016).", "The measured direction of the moments is in the basal plane, at 2 K, by neutron diffraction, on a single crystal (Raba et al., arXiv:1703.10319, 2017).", "The measured bulk modulus is 81.1 GPa, at 293 K, by x-ray diffraction under pressure, on a powder (Gauthier et al., arXiv:1707.08502, 2017).", "The measured slope of the bulk modulus with pressure is 5.8, at 293 K, by x-ray diffraction under pressure, on a powder (Gauthier et al., arXiv:1707.08502, 2017).", "The measured plasma energy is 4.91 eV, in the basal plane, at 300 K, by infrared reflectivity, on a single crystal (Chen et al., Physical Review B, 2016).", "A real order can be non-collinear, or repeat over a longer distance than any of the few arrangements that are calculated.", "An ordered moment that is measured by neutrons includes the orbital part, and in an antiferromagnet is lowered by zero-point fluctuations of the spins, while a calculated one is the spin within a sphere.", "Measured: Sommerfeld coefficient 45 mJ/(K²·mol of atoms) (heavy fermion, low-temperature value).", "Measured: Sommerfeld coefficient 34 mJ/(K²·mol of atoms).", "Measured: band gap 0 eV (a metal, no gap)."], "structure": {"cell": {"a": 4.644, "c": 21.682}, "sites": [["Ce", "2a", 0, 0, 0], ["Pt", "4e", 0, 0, 0.1741], ["In", "2b", 0, 0, 0.5], ["In", "4d", 0, 0.5, 0.25], ["In", "8g", 0, 0.5, 0.1075]], "relaxed_in": "r²SCAN", "before_relaxation": {"source": "a calculated one from the Materials Project", "space_group": "I4/mmm", "cell": {"a": 4.674, "c": 21.662}, "sites": [["Ce", "2a", 0, 0, 0], ["Pt", "4e", 0, 0, 0.1746], ["In", "2b", 0, 0, 0.5], ["In", "4d", 0, 0.5, 0.25], ["In", "8g", 0, 0.5, 0.1058]]}}, "notes_on_the_results": {"notes": ["Learned potentials relaxed some other structures of this formula and put them higher, and DFT didn't calculate them, so one may still be lower."]}, "run_times": {"relaxation_and_ground_state": ["Our DFT code, r²SCAN single point, 4 runs (10 atoms): from 27 s (75 k-points, spin-polarised) to 2.1 min (243 k-points, spin-polarised, light settings) on 4 vCPUs, summing to 4.1 min.", "Our DFT code, r²SCAN single point, 7 runs (spin-polarised): from 28 s (20 atoms, 100 k-points, light settings) to 3.0 min (20 atoms, 225 k-points) on 16 vCPUs, summing to 9.1 min.", "Our DFT code, r²SCAN relaxation, 3 runs (spin-polarised): from 41 s (10 atoms, 243 k-points, 5 steps) to 4.0 min (20 atoms, 96 k-points, 4 steps) on 16 vCPUs (AMD EPYC), summing to 7.7 min.", "Our DFT code, r²SCAN single point with band energies (20 atoms, 225 k-points, bands at 156 k-points, spin-polarised): 4.7 min on 16 vCPUs (Intel Xeon).", "Our DFT code, r²SCAN single point with density of states (20 atoms, 64 k-points, 512-point k-mesh for the density of states, spin-polarised): 50 s on 16 vCPUs (AMD EPYC).", "Our DFT code, r²SCAN+SOC single point with density of states (20 atoms, 64 k-points, 512-point k-mesh for the density of states): 25 min on 16 vCPUs (AMD EPYC).", "Together these used 13 vCPU-hours."]}}